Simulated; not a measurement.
{"formula": "MnMoN2", "space_group": "P6_3/mmc", "property": "magnetic ground state among collinear orders", "method": {"name": "r²SCAN", "program": "dft", "known_error": "On insulators without a U in our tests, it told rightly whether a magnet has a net moment or is an antiferromagnet in 124 of 135, missed measured ordered moments by 0.4 μB on average, and gave an order to 9 of 22 that really have none. Its competing phases and elements may have used one too. Put on one zero, their energies agreed within 0.13 meV per atom in nine of ten, but about one magnetic run in fifty ended in another state."}, "notes": ["The moments are spins alone, and a site's is that within a sphere whose radius is about 0.4 of its atom's shortest bond."], "caution": "Some of these results are doubtful; see the notes after them.", "values": {"magnetic_order": "antiferromagnetic", "kind_of_order_is_decided_in_this_method": true, "net_moment_μB_per_formula_unit": 0.0, "site_moments_μB": {"Mn": [3.92, -3.92], "Mo": [0.05, -0.05]}, "list_of_orders": [{"order": "the ground state's order (spins opposed in 2/3 of the Mn–Mn pairs at 2.94 Å, 1/3 at 5.09 Å and none at 5.41 Å)", "energy_meV_per_magnetic_atom": -154}, {"order": "spins opposed in 2/3 of the Mn–Mn pairs at 2.94 Å, 1/3 at 5.09 Å and all at 5.41 Å", "energy_meV_per_magnetic_atom": -150}, {"order": "spins opposed in 2/3 of the Mn–Mn pairs at 2.94 Å, 2/3 at 5.09 Å and all at 5.41 Å", "energy_meV_per_magnetic_atom": -148}, {"order": "spins opposed in 2/3 of the Mn–Mn pairs at 2.94 Å, 2/3 at 5.09 Å and half at 5.41 Å", "energy_meV_per_magnetic_atom": -148}, {"order": "parallel spins", "energy_meV_per_magnetic_atom": 0}]}, "structure": {"cell": {"a": 2.926, "c": 10.763}, "sites": [["Mn", "2a", 0, 0, 0], ["Mo", "2c", "1/3", "2/3", 0.25], ["N", "4f", "1/3", "2/3", 0.6303]], "relaxed_in": "r²SCAN", "starting_structure": "a calculated one from the Materials Cloud three-dimensional crystals database, as copied in the data set Massive Atomic Diversity"}, "ground_state": {"method": "r²SCAN", "program": "dft", "energy_above_hull_meV_per_atom": 0}, "notes_on_the_results": {"notes": ["By their coarse meshes of k-points, the list's energies can be several meV off.", "Spins are opposed in 2/3 of the Mn–Mn pairs at 2.93 Å. The spins form (110) layers 1.5 Å apart, two up and two down.", "This is the lowest state found from eight collinear starts. The list's distances and energies, per Mn, are from rougher runs with fewer k-points, on the structure relaxed from parallel spins. With the two compared states relaxed and with the full k-points, this state lies 169 meV per Mn below parallel spins. The list leaves out further states, from −148 up.", "By our own fit to the orders' energies, the Mn–Mn pairs at 2.94 Å favour opposed spins, yet this order has 1/3 of them parallel. So a non-collinear order, which this search leaves out, is likely to be lower on the undistorted crystal, although this order's distortion can make up for that.", "In its magnetic order, a distortion shifts atoms by up to 0.06 Å, which is averaged out in the structure that is given. Before that averaging, Mn has 6 N (2 at 2.16, 2 at 2.20 and 2 at 2.23 Å).", "Without a U, the gap in r²SCAN of a compound with moments on an open d shell can be several times too narrow."]}}